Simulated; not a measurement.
{"material": "amorphous Hf₀.₈P₀.₂O₂.₁ on Ge", "family": "amorphous insulators on silicon, germanium and other cubic channels", "design": {"channel": "Ge", "host": "Hf", "guest": "P", "share": 0.2, "nitrogen": 0}, "what": "one periodic stack of amorphous Hf₀.₈P₀.₂O₂.₁ and Ge(001), with two interfaces", "formula": "Hf32Ge88O100P8", "method": "A stack is periodic, with two abrupt interfaces on Ge(001), and has no native oxide, interlayer, hydrogen or fixed charge. The insulator has just enough extra anions to take the electrons of the faces' cut bonds. The insulator was melted and quenched between the faces by the learned potential PET-MAD, with every mass set to 25 u, under restraints that keep the channel whole, its back bonds free of anions, the anions apart and the film unpolarised. Then r²SCAN relaxed it for up to about eight steps at one k-point, with the channel's inner planes held, and lined up the two sides by the potentials at their atoms. The insulator's edges are medians over 6 cells of the glass alone, which PET-MAD quenched and r²SCAN relaxed. They are from PBE0 with 1/ε∞ of exact exchange, in one snapshot of PET-MAD's zero-point and 300 K vibrations. The channel's edges are HSE06's at r²SCAN's lattice, with the valence edge raised as spin–orbit coupling raises r²SCAN's. The code is our DFT code, but for the channel's lattice and spin–orbit shift and the glass's ε∞, which are VASP's.", "check_against_measurements": {"summary": "This method failed its check, against internal photoemission from one group on 12 channels and photoemission from seven groups on silicon. Between channels, a change in the insulator's conduction edge over the channel's valence edge was 0.68 eV off (root mean square), where 0.5 was allowed and predicting no change gives 0.70. A change of insulator was 0.69 eV off for electrons, against 0.64, and 0.87 for holes, against 0.92. Without silica, both were about twice as far off as predicting no change. Against internal photoemission, the conduction edges of insulators other than silica lay 0.5 eV too low on silicon, on average, and 0.5 eV too high on germanium. Barriers for holes were 0.7 eV too high on average, and Al₂O₃'s and HfO₂'s on silicon 0.9 to 2.3 eV too high. Nine of the alloy channels weren't compared, SiGe among them. The channel's gap, which the barrier for electrons subtracts, is unchecked, as are the density, the permittivity and the bonds.", "properties": {}}, "caveats": ["The potential feels no long-range field, and it sets where the ions near the interface end up, and so the interface's dipole. Melting eight pairs again in r²SCAN moved their mean barriers by up to 0.7 eV, and the standard errors leave that out.", "A stack has a gap if r²SCAN gives it over 0.3 eV at its one k-point. The others are averaged in, and the mean is unsound if they are the majority.", "By our own rule, a cell is partly crystallised if its cations' strongest Bragg peak is over half a perfect crystal's. Glassy ones have 0.15 to 0.4 of it, and some lie between.", "The hybrid's gaps of these glasses can miss those of real films by about 2 eV either way. Silica's is 9.9 eV against a measured 8.9 (Afanas'ev and Stesmans, 2000)."], "against_photoemission": "This very pair wasn't compared. In the check's HfO₂ on Ge, the insulator's conduction edge over the channel's valence edge is 0.52 eV above one group's measured value, and the barrier for holes is within 0.1 eV of what follows from that group's gap of the insulator. This design may miss by another amount.", "this_stack": {"electron_barrier_ev": 2.879, "hole_barrier_ev": 3.46, "r2scan_gap_at_one_k_point_ev": 0.961}, "mean_of_all_stacks": {"electron_barrier_ev": 3.07, "hole_barrier_ev": 3.269, "percent_with_a_gap": 90.0}, "partly_crystallised": false, "strongest_bragg_peak_of_the_cations": 0.236, "mean_atom_of_the_channel_faces": {"bonds_to_insulator_anions": 2.062, "bonds_to_insulator_cations": 0.0, "bonds_along_the_face": 0.0, "share_with_under_four_bonds": 0.0}, "largest_force_left_ev_angstrom": 0.066, "quench_ps": 14.1, "structure_from_learned_potential": {"lattice_angstrom": [[11.361, 0.0, 0.0], [0.0, 11.361, 0.0], [0.0, 0.0, 32.944]], "sites_fractional": [["Ge", 0.0191, 0.0131, 0.4334], ["Ge", 0.2358, 0.2147, 0.4313], ["Ge", 0.029, 0.5231, 0.4306], ["Ge", 0.2286, 0.7341, 0.4263], ["Ge", 0.5199, 0.0281, 0.4298], ["Ge", 0.7273, 0.2317, 0.4327], ["Ge", 0.5304, 0.5134, 0.4274], ["Ge", 0.7331, 0.7198, 0.4294], ["Ge", 0.133, 0.3712, 0.3911], ["Ge", 0.3739, 0.1198, 0.3852], ["Ge", 0.1197, 0.8765, 0.3864], ["Ge", 0.3799, 0.6245, 0.3893], ["Ge", 0.6287, 0.3689, 0.3855], ["Ge", 0.8729, 0.1205, 0.3915], ["Ge", 0.6273, 0.874, 0.391], ["Ge", 0.8809, 0.6224, 0.3872], ["Ge", 0.9982, 0.2508, 0.348], ["Ge", 0.2487, 0.9957, 0.3439], ["Ge", 0.998, 0.7506, 0.3443], ["Ge", 0.2535, 0.498, 0.3464], ["Ge", 0.4979, 0.2491, 0.3442], ["Ge", 0.7512, 0.9977, 0.3465], ["Ge", 0.5001, 0.7535, 0.3462], ["Ge", 0.7537, 0.4982, 0.3448], ["Ge", 0.125, 0.125, 0.3017], ["Ge", 0.375, 0.375, 0.3017], ["Ge", 0.125, 0.625, 0.3017], ["Ge", 0.375, 0.875, 0.3017], ["Ge", 0.625, 0.125, 0.3017], ["Ge", 0.875, 0.375, 0.3017], ["Ge", 0.625, 0.625, 0.3017], ["Ge", 0.875, 0.875, 0.3017], ["Ge", 0.0, 0.0, 0.2586], ["Ge", 0.25, 0.25, 0.2586], ["Ge", 0.0, 0.5, 0.2586], ["Ge", 0.25, 0.75, 0.2586], ["Ge", 0.5, 0.0, 0.2586], ["Ge", 0.75, 0.25, 0.2586], ["Ge", 0.5, 0.5, 0.2586], ["Ge", 0.75, 0.75, 0.2586], ["Ge", 0.125, 0.375, 0.2155], ["Ge", 0.375, 0.125, 0.2155], ["Ge", 0.125, 0.875, 0.2155], ["Ge", 0.375, 0.625, 0.2155], ["Ge", 0.625, 0.375, 0.2155], ["Ge", 0.875, 0.125, 0.2155], ["Ge", 0.625, 0.875, 0.2155], ["Ge", 0.875, 0.625, 0.2155], ["Ge", 0.0, 0.25, 0.1724], ["Ge", 0.25, 0.0, 0.1724], ["Ge", 0.0, 0.75, 0.1724], ["Ge", 0.25, 0.5, 0.1724], ["Ge", 0.5, 0.25, 0.1724], ["Ge", 0.75, 0.0, 0.1724], ["Ge", 0.5, 0.75, 0.1724], ["Ge", 0.75, 0.5, 0.1724], ["Ge", 0.125, 0.125, 0.1293], ["Ge", 0.375, 0.375, 0.1293], ["Ge", 0.125, 0.625, 0.1293], ["Ge", 0.375, 0.875, 0.1293], ["Ge", 0.625, 0.125, 0.1293], ["Ge", 0.875, 0.375, 0.1293], ["Ge", 0.625, 0.625, 0.1293], ["Ge", 0.875, 0.875, 0.1293], ["Ge", 0.9946, 0.0039, 0.0872], ["Ge", 0.2588, 0.2441, 0.0846], ["Ge", 0.0007, 0.4938, 0.0843], ["Ge", 0.2536, 0.7489, 0.0884], ["Ge", 0.5038, 0.9967, 0.0829], ["Ge", 0.7542, 0.2467, 0.0849], ["Ge", 0.4988, 0.5012, 0.0876], ["Ge", 0.7554, 0.7471, 0.0851], ["Ge", 0.1424, 0.3797, 0.0427], ["Ge", 0.3737, 0.1123, 0.0366], ["Ge", 0.1176, 0.8679, 0.0508], ["Ge", 0.3826, 0.6334, 0.0456], ["Ge", 0.6177, 0.3698, 0.0467], ["Ge", 0.8834, 0.1279, 0.04], ["Ge", 0.6413, 0.8765, 0.0408], ["Ge", 0.8636, 0.6086, 0.0403], ["Ge", 0.0472, 0.227, 0.0024], ["Ge", 0.22, 0.9838, 0.0009], ["Ge", 0.021, 0.7206, 0.009], ["Ge", 0.2625, 0.5183, 0.9996], ["Ge", 0.4781, 0.2768, 0.999], ["Ge", 0.7513, 0.0146, 0.9946], ["Ge", 0.5277, 0.7317, 0.0015], ["Ge", 0.7127, 0.5, 0.9974], ["Hf", 0.7321, 0.4085, 0.6742], ["O", 0.6544, 0.9505, 0.7934], ["O", 0.378, 0.3996, 0.9877], ["O", 0.4081, 0.3729, 0.6338], ["O", 0.5662, 0.054, 0.6272], ["Hf", 0.4517, 0.3577, 0.6897], ["O", 0.514, 0.8763, 0.8824], ["O", 0.1849, 0.2625, 0.8722], ["Hf", 0.0959, 0.6709, 0.5838], ["O", 0.7814, 0.6948, 0.9104], ["Hf", 0.6654, 0.9108, 0.8501], ["O", 0.3528, 0.5708, 0.8463], ["Hf", 0.4504, 0.4683, 0.9298], ["O", 0.0636, 0.8125, 0.8888], ["O", 0.3467, 0.3964, 0.5445], ["O", 0.9795, 0.1067, 0.7439], ["O", 0.2877, 0.8952, 0.7492], ["O", 0.0573, 0.0584, 0.8965], ["O", 0.2532, 0.6151, 0.5594], ["O", 0.7924, 0.2913, 0.4765], ["Hf", 0.8914, 0.3753, 0.5161], ["O", 0.9348, 0.7063, 0.6192], ["Hf", 0.9994, 0.1903, 0.6893], ["Hf", 0.1251, 0.9506, 0.8568], ["O", 0.2972, 0.3614, 0.795], ["O", 0.1997, 0.799, 0.602], ["O", 0.3913, 0.0946, 0.9338], ["O", 0.6577, 0.5896, 0.4428], ["O", 0.1975, 0.3027, 0.6026], ["O", 0.7365, 0.4686, 0.7327], ["O", 0.8102, 0.9306, 0.9554], ["O", 0.5365, 0.3149, 0.9494], ["O", 0.8522, 0.1911, 0.9104], ["O", 0.9615, 0.5024, 0.5628], ["O", 0.7816, 0.728, 0.5642], ["P", 0.6889, 0.2944, 0.571], ["O", 0.3126, 0.7645, 0.8964], ["O", 0.0889, 0.0484, 0.5781], ["Hf", 0.8874, 0.8286, 0.9147], ["O", 0.2793, 0.8213, 0.4689], ["O", 0.6328, 0.7287, 0.8405], ["O", 0.573, 0.2792, 0.5489], ["O", 0.1579, 0.091, 0.6734], ["O", 0.0642, 0.2759, 0.785], ["O", 0.0986, 0.5028, 0.8328], ["O", 0.1225, 0.121, 0.45], ["Hf", 0.1643, 0.7095, 0.9282], ["O", 0.5904, 0.5933, 0.979], ["O", 0.4433, 0.973, 0.4743], ["O", 0.4486, 0.7164, 0.6935], ["O", 0.4923, 0.4421, 0.4726], ["Hf", 0.4491, 0.7094, 0.8588], ["O", 0.6091, 0.2732, 0.689], ["O", 0.4032, 0.8035, 0.8085], ["O", 0.5286, 0.4311, 0.7587], ["O", 0.0084, 0.775, 0.9592], ["O", 0.287, 0.0064, 0.8704], ["P", 0.0665, 0.1442, 0.7777], ["O", 0.6831, 0.7874, 0.6412], ["O", 0.139, 0.5162, 0.617], ["O", 0.6922, 0.5461, 0.6332], ["O", 0.3706, 0.3646, 0.892], ["Hf", 0.2554, 0.4272, 0.8456], ["O", 0.0741, 0.5739, 0.9023], ["O", 0.5958, 0.6311, 0.7582], ["O", 0.2357, 0.8879, 0.9579], ["O", 0.6932, 0.4987, 0.809], ["O", 0.9685, 0.9474, 0.4779], ["P", 0.6429, 0.5042, 0.7661], ["Hf", 0.8164, 0.8423, 0.611], ["Hf", 0.2189, 0.3268, 0.7433], ["O", 0.3208, 0.4613, 0.7177], ["Hf", 0.3132, 0.0488, 0.7203], ["O", 0.1433, 0.635, 0.989], ["O", 0.7724, 0.1951, 0.5585], ["O", 0.8626, 0.9462, 0.5596], ["Hf", 0.9255, 0.1064, 0.58], ["O", 0.1833, 0.8274, 0.8111], ["O", 0.4908, 0.7618, 0.4565], ["P", 0.6051, 0.1987, 0.848], ["O", 0.4695, 0.1894, 0.8451], ["O", 0.6033, 0.1463, 0.4528], ["O", 0.3546, 0.0564, 0.6031], ["O", 0.8973, 0.5814, 0.8527], ["O", 0.0264, 0.7334, 0.5339], ["O", 0.8303, 0.9007, 0.8641], ["O", 0.8322, 0.0314, 0.6298], ["O", 0.3229, 0.2376, 0.4745], ["O", 0.7588, 0.4143, 0.9556], ["Hf", 0.193, 0.1299, 0.6154], ["Hf", 0.7023, 0.1313, 0.6598], ["O", 0.8307, 0.249, 0.6819], ["O", 0.9665, 0.3901, 0.8789], ["Hf", 0.7167, 0.5977, 0.865], ["Hf", 0.3503, 0.7528, 0.5784], ["Hf", 0.3874, 0.919, 0.9224], ["O", 0.4154, 0.8216, 0.5271], ["O", 0.3333, 0.2331, 0.7088], ["Hf", 0.8982, 0.8288, 0.515], ["O", 0.6721, 0.135, 0.9738], ["O", 0.9853, 0.2735, 0.5525], ["Hf", 0.5535, 0.6653, 0.65], ["Hf", 0.8235, 0.575, 0.5947], ["O", 0.7487, 0.415, 0.5571], ["O", 0.5532, 0.5702, 0.8928], ["P", 0.4477, 0.9898, 0.6287], ["O", 0.7894, 0.763, 0.4758], ["O", 0.6492, 0.0869, 0.8696], ["O", 0.6806, 0.2946, 0.6173], ["O", 0.4329, 0.6179, 0.6078], ["Hf", 0.019, 0.2276, 0.9016], ["O", 0.2883, 0.6794, 0.7629], ["O", 0.3053, 0.5669, 0.9469], ["O", 0.0388, 0.2964, 0.9557], ["O", 0.9773, 0.4651, 0.4764], ["O", 0.1285, 0.1012, 0.9853], ["Hf", 0.6207, 0.0837, 0.7605], ["Hf", 0.4425, 0.317, 0.5071], ["O", 0.6985, 0.0451, 0.7092], ["P", 0.4125, 0.8387, 0.481], ["O", 0.5436, 0.5132, 0.6851], ["Hf", 0.3367, 0.1761, 0.885], ["Hf", 0.4293, 0.5982, 0.7355], ["O", 0.194, 0.1328, 0.7586], ["Hf", 0.0289, 0.3793, 0.605], ["O", 0.8874, 0.4414, 0.6372], ["O", 0.4747, 0.8238, 0.9637], ["O", 0.1283, 0.6335, 0.4485], ["O", 0.4021, 0.9875, 0.6722], ["P", 0.0054, 0.5133, 0.8665], ["O", 0.0007, 0.2062, 0.6268], ["Hf", 0.7117, 0.2585, 0.9316], ["O", 0.6425, 0.3031, 0.8748], ["O", 0.084, 0.3284, 0.7019], ["O", 0.6532, 0.2079, 0.8045], ["O", 0.054, 0.062, 0.8135], ["O", 0.4563, 0.0755, 0.7512], ["Hf", 0.3062, 0.4623, 0.5967], ["O", 0.4604, 0.862, 0.6137], ["P", 0.2871, 0.8018, 0.7833]]}, "structure_after_r2scan": {"lattice_angstrom": [[11.361, 0.0, 0.0], [0.0, 11.361, 0.0], [0.0, 0.0, 32.944]], "sites_fractional": [["Ge", 0.0157, 0.0182, 0.4316], ["Ge", 0.2324, 0.2181, 0.4303], ["Ge", 0.0261, 0.5264, 0.4302], ["Ge", 0.2254, 0.7358, 0.4249], ["Ge", 0.5197, 0.0259, 0.4284], ["Ge", 0.7251, 0.2339, 0.4313], ["Ge", 0.5242, 0.5202, 0.4274], ["Ge", 0.7279, 0.7236, 0.4283], ["Ge", 0.13, 0.3745, 0.391], ["Ge", 0.3727, 0.1214, 0.3857], ["Ge", 0.1168, 0.8783, 0.3861], ["Ge", 0.3773, 0.6283, 0.3885], ["Ge", 0.622, 0.3722, 0.3865], ["Ge", 0.8719, 0.1255, 0.3903], ["Ge", 0.6249, 0.8742, 0.3894], ["Ge", 0.8782, 0.6259, 0.3875], ["Ge", 0.9992, 0.2523, 0.3467], ["Ge", 0.2487, 0.9961, 0.3436], ["Ge", 0.9973, 0.7503, 0.3435], ["Ge", 0.253, 0.4988, 0.3457], ["Ge", 0.4976, 0.2491, 0.3437], ["Ge", 0.7512, 0.9985, 0.3456], ["Ge", 0.4993, 0.7534, 0.3449], ["Ge", 0.7521, 0.4978, 0.3449], ["Ge", 0.125, 0.125, 0.3017], ["Ge", 0.375, 0.375, 0.3017], ["Ge", 0.125, 0.625, 0.3017], ["Ge", 0.375, 0.875, 0.3017], ["Ge", 0.625, 0.125, 0.3017], ["Ge", 0.875, 0.375, 0.3017], ["Ge", 0.625, 0.625, 0.3017], ["Ge", 0.875, 0.875, 0.3017], ["Ge", 0.0, 0.0, 0.2586], ["Ge", 0.25, 0.25, 0.2586], ["Ge", 0.0, 0.5, 0.2586], ["Ge", 0.25, 0.75, 0.2586], ["Ge", 0.5, 0.0, 0.2586], ["Ge", 0.75, 0.25, 0.2586], ["Ge", 0.5, 0.5, 0.2586], ["Ge", 0.75, 0.75, 0.2586], ["Ge", 0.125, 0.375, 0.2155], ["Ge", 0.375, 0.125, 0.2155], ["Ge", 0.125, 0.875, 0.2155], ["Ge", 0.375, 0.625, 0.2155], ["Ge", 0.625, 0.375, 0.2155], ["Ge", 0.875, 0.125, 0.2155], ["Ge", 0.625, 0.875, 0.2155], ["Ge", 0.875, 0.625, 0.2155], ["Ge", 0.0, 0.25, 0.1724], ["Ge", 0.25, 0.0, 0.1724], ["Ge", 0.0, 0.75, 0.1724], ["Ge", 0.25, 0.5, 0.1724], ["Ge", 0.5, 0.25, 0.1724], ["Ge", 0.75, 0.0, 0.1724], ["Ge", 0.5, 0.75, 0.1724], ["Ge", 0.75, 0.5, 0.1724], ["Ge", 0.125, 0.125, 0.1293], ["Ge", 0.375, 0.375, 0.1293], ["Ge", 0.125, 0.625, 0.1293], ["Ge", 0.375, 0.875, 0.1293], ["Ge", 0.625, 0.125, 0.1293], ["Ge", 0.875, 0.375, 0.1293], ["Ge", 0.625, 0.625, 0.1293], ["Ge", 0.875, 0.875, 0.1293], ["Ge", 0.9936, 0.0045, 0.0886], ["Ge", 0.2546, 0.2484, 0.0841], ["Ge", 0.9972, 0.496, 0.0844], ["Ge", 0.2505, 0.7519, 0.0887], ["Ge", 0.5007, 0.9994, 0.0835], ["Ge", 0.751, 0.2499, 0.0856], ["Ge", 0.4976, 0.5029, 0.0874], ["Ge", 0.7519, 0.7509, 0.0853], ["Ge", 0.1346, 0.3821, 0.0413], ["Ge", 0.3703, 0.1148, 0.0363], ["Ge", 0.1152, 0.8723, 0.0505], ["Ge", 0.3778, 0.6353, 0.0458], ["Ge", 0.6179, 0.374, 0.0453], ["Ge", 0.8791, 0.1267, 0.0424], ["Ge", 0.636, 0.8803, 0.0407], ["Ge", 0.8593, 0.6125, 0.0402], ["Ge", 0.0343, 0.2269, 0.0039], ["Ge", 0.2124, 0.9928, 0.001], ["Ge", 0.014, 0.7273, 0.0099], ["Ge", 0.2555, 0.5239, 0.0003], ["Ge", 0.4724, 0.2823, 0.0003], ["Ge", 0.7474, 0.0213, 0.9961], ["Ge", 0.5198, 0.7374, 0.0021], ["Ge", 0.7068, 0.5081, 0.9958], ["Hf", 0.7084, 0.4263, 0.6737], ["O", 0.6347, 0.9566, 0.7934], ["O", 0.3715, 0.4033, 0.9885], ["O", 0.3785, 0.3953, 0.6361], ["O", 0.5387, 0.0745, 0.6278], ["Hf", 0.4271, 0.3752, 0.6913], ["O", 0.4999, 0.882, 0.8823], ["O", 0.1659, 0.2676, 0.8755], ["Hf", 0.0707, 0.6906, 0.5842], ["O", 0.766, 0.7049, 0.911], ["Hf", 0.651, 0.9167, 0.85], ["O", 0.3371, 0.5764, 0.8463], ["Hf", 0.4402, 0.4698, 0.9304], ["O", 0.0515, 0.8198, 0.8895], ["O", 0.3221, 0.4182, 0.545], ["O", 0.954, 0.1259, 0.7458], ["O", 0.2684, 0.9111, 0.7509], ["O", 0.0307, 0.0608, 0.8986], ["O", 0.2267, 0.6331, 0.5597], ["O", 0.784, 0.297, 0.476], ["Hf", 0.8727, 0.3922, 0.5151], ["O", 0.9072, 0.7248, 0.6189], ["Hf", 0.9746, 0.2067, 0.6904], ["Hf", 0.1044, 0.9608, 0.8575], ["O", 0.2777, 0.3656, 0.7973], ["O", 0.175, 0.8189, 0.601], ["O", 0.3802, 0.0996, 0.9345], ["O", 0.6572, 0.5898, 0.4413], ["O", 0.1714, 0.3229, 0.6025], ["O", 0.7136, 0.4865, 0.7323], ["O", 0.8028, 0.9389, 0.956], ["O", 0.5268, 0.3162, 0.9498], ["O", 0.827, 0.204, 0.899], ["O", 0.9359, 0.5211, 0.5626], ["O", 0.753, 0.7446, 0.564], ["P", 0.6661, 0.3108, 0.5702], ["O", 0.3021, 0.7686, 0.8975], ["O", 0.0636, 0.0665, 0.5785], ["Hf", 0.8762, 0.8366, 0.915], ["O", 0.2772, 0.8264, 0.4666], ["O", 0.6187, 0.7351, 0.8409], ["O", 0.5486, 0.295, 0.5489], ["O", 0.1307, 0.1096, 0.6739], ["O", 0.0433, 0.291, 0.7876], ["O", 0.0839, 0.512, 0.8332], ["O", 0.1211, 0.1226, 0.449], ["Hf", 0.1531, 0.7172, 0.9291], ["O", 0.5822, 0.5999, 0.9794], ["O", 0.4456, 0.9713, 0.4736], ["O", 0.427, 0.7361, 0.6947], ["O", 0.4783, 0.4601, 0.4739], ["Hf", 0.4342, 0.7146, 0.8587], ["O", 0.5845, 0.2925, 0.6876], ["O", 0.3826, 0.8114, 0.8091], ["O", 0.5082, 0.444, 0.7588], ["O", 0.9956, 0.7786, 0.9598], ["O", 0.2653, 0.0133, 0.8726], ["P", 0.0435, 0.1599, 0.7792], ["O", 0.6562, 0.8061, 0.6406], ["O", 0.1116, 0.5358, 0.6175], ["O", 0.6656, 0.5641, 0.6328], ["O", 0.3549, 0.3693, 0.8931], ["Hf", 0.2388, 0.4333, 0.8476], ["O", 0.0633, 0.583, 0.9027], ["O", 0.5729, 0.6449, 0.7603], ["O", 0.2241, 0.8944, 0.9584], ["O", 0.6745, 0.509, 0.8091], ["O", 0.9571, 0.9585, 0.4762], ["P", 0.6217, 0.5176, 0.7666], ["Hf", 0.7889, 0.8594, 0.6097], ["Hf", 0.1956, 0.343, 0.7452], ["O", 0.2978, 0.4776, 0.7209], ["Hf", 0.2906, 0.0649, 0.7217], ["O", 0.1368, 0.6425, 0.9897], ["O", 0.747, 0.2094, 0.5584], ["O", 0.8391, 0.9638, 0.5586], ["Hf", 0.9003, 0.1232, 0.5801], ["O", 0.1628, 0.8408, 0.8118], ["O", 0.4874, 0.7577, 0.4574], ["P", 0.5826, 0.2042, 0.8484], ["O", 0.4471, 0.1928, 0.8453], ["O", 0.6107, 0.1375, 0.4505], ["O", 0.3275, 0.0823, 0.6039], ["O", 0.8836, 0.5908, 0.8539], ["O", 0.0024, 0.7512, 0.534], ["O", 0.816, 0.9083, 0.8644], ["O", 0.807, 0.0488, 0.6296], ["O", 0.3146, 0.2482, 0.4744], ["O", 0.7447, 0.4289, 0.9513], ["Hf", 0.1641, 0.1504, 0.616], ["Hf", 0.6774, 0.1493, 0.6598], ["O", 0.8063, 0.2668, 0.6813], ["O", 0.955, 0.4013, 0.8812], ["Hf", 0.7017, 0.6054, 0.8663], ["Hf", 0.326, 0.7697, 0.5778], ["Hf", 0.3762, 0.9237, 0.9232], ["O", 0.4049, 0.8234, 0.5266], ["O", 0.3103, 0.2493, 0.7108], ["Hf", 0.8789, 0.8485, 0.5136], ["O", 0.6768, 0.1463, 0.9745], ["O", 0.9601, 0.2904, 0.5529], ["Hf", 0.5279, 0.6831, 0.6504], ["Hf", 0.7964, 0.593, 0.5938], ["O", 0.7243, 0.4307, 0.5555], ["O", 0.538, 0.5766, 0.893], ["P", 0.4194, 0.0119, 0.6287], ["O", 0.7742, 0.774, 0.4753], ["O", 0.6271, 0.0913, 0.8691], ["O", 0.6578, 0.3136, 0.6165], ["O", 0.4047, 0.6377, 0.6091], ["Hf", 0.996, 0.2316, 0.9011], ["O", 0.2636, 0.6945, 0.7626], ["O", 0.2955, 0.5683, 0.9473], ["O", 0.9917, 0.286, 0.9575], ["O", 0.9706, 0.4719, 0.4763], ["O", 0.1262, 0.1125, 0.9841], ["Hf", 0.5993, 0.0911, 0.7615], ["Hf", 0.4203, 0.339, 0.5083], ["O", 0.676, 0.0636, 0.7092], ["P", 0.4093, 0.8389, 0.4803], ["O", 0.5173, 0.5322, 0.6858], ["Hf", 0.3191, 0.1813, 0.8869], ["Hf", 0.4086, 0.6162, 0.7362], ["O", 0.1694, 0.147, 0.7594], ["Hf", 0.0024, 0.3982, 0.605], ["O", 0.862, 0.4613, 0.6372], ["O", 0.4644, 0.8307, 0.9647], ["O", 0.128, 0.6344, 0.4481], ["O", 0.374, 0.0067, 0.6723], ["P", 0.9922, 0.5229, 0.8674], ["O", 0.9764, 0.225, 0.6273], ["Hf", 0.7017, 0.2671, 0.9306], ["O", 0.6165, 0.3087, 0.8755], ["O", 0.0596, 0.3431, 0.7038], ["O", 0.6313, 0.2154, 0.805], ["O", 0.0331, 0.077, 0.815], ["O", 0.4348, 0.0893, 0.7519], ["Hf", 0.2785, 0.4811, 0.5974], ["O", 0.4301, 0.8857, 0.6124], ["P", 0.2664, 0.8151, 0.784]]}, "definitions": "The barrier for holes is the channel's valence edge less the insulator's, and that for electrons is the insulator's conduction edge less the channel's. By our own rule, the glass's valence edge passes over one filled level for every 20 anions, which in oxides usually puts it 0.2 to 0.7 eV under the highest, and with nitrogen can put it further. Its conduction edge passes over up to as many empty levels that are spread over fewer than ten atoms.", "run_times": ["r²SCAN and HSE06 on the channel's crystal in our DFT code (8 atoms): 44 s on 16 vCPUs (Intel Xeon).", "melt, quench and vibrations of the glass with PET-MAD, 6 runs (93 atoms): 1,009 to 1,897 s each on 4 vCPUs (AMD EPYC, Intel Xeon).", "r²SCAN relaxation of the glass in our DFT code, 6 runs (93 atoms): 113 to 845 s each on 16 vCPUs (AMD EPYC).", "levels of the glass in our DFT code, once with HSE06 and twice with dielectric-dependent PBE0, 6 runs (93 atoms): 370 to 1,429 s each on 16 vCPUs (AMD EPYC, Intel Xeon).", "melt and quench of the insulator on the channel with PET-MAD, 10 runs (228 atoms): 677 to 1,354 s each on 16 vCPUs (AMD EPYC, Intel Xeon).", "r²SCAN relaxation of the stack in our DFT code, 10 runs (228 atoms): 340 to 886 s each on 16 vCPUs (AMD EPYC, Intel Xeon)."]}